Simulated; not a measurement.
{"property": "binding energies and charge levels of a defect pair", "host": "rutile SnO₂", "formula": "SnO2", "space_group": "P4_2/mnm", "defect": "Sb on a site of Sn next to a vacancy of O", "symbol": "Sb_Sn–v_O", "method": "The defects' values and the gaps are calculated by DFT, and not measured. The main ones are the hybrid HSE06's, with PBE0's and r²SCAN's beside them where those were obtained. The program is the DFT code, a plane-wave PAW code, at 420 eV, with one mean-value k-point in each supercell. In every functional the cell is held at r²SCAN's lattice, and the host's sites and the distances between them are r²SCAN's. At each charge r²SCAN relaxed many starts in the small cell (sites, bonds made or broken, spins and random moves), and the best of those in the main cell. HSE06 then relaxed the best few at the charges that might be stable, with further starts where a carrier might settle on one atom. PBE0, whose gap is wider, relaxed HSE06's lowest states again. Charged cells have Kumagai and Oba's correction (Phys. Rev. B 89, 195205), by our own code, with the static permittivity. Band edges are the perfect crystal's in the same functional, a hybrid's from a coarse mesh plus r²SCAN's change to a fine one, and they aren't shifted to the measured gap. As a check of the size, r²SCAN's lowest structures were relaxed again in the large cell. There is no spin–orbit coupling, dispersion term or vibrational energy. Each run's spin is collinear and fixed. Open shells with no net spin were tried only on dangling bonds in a covalent crystal, or where some moments had turned over by themselves. Holes on separate anions were mostly tried only with parallel spins, so their net spin is undecided.", "known_error": "Against 60 measured levels of pairs, most of them in Si and none a deep one in an oxide, this method's HSE06 missed by 0.09 eV on average and by at most 0.42, so close levels or spins may be in the wrong order, and 14 of the 60 came out metastable or at or beyond a band's edge. Against 18 measured binding energies HSE06 missed by 0.21 eV on average and by at most 0.74, nearly always binding too strongly. Other functionals' values weren't checked against measurements. Levels in wide-gap oxides and nitrides are probably less sure, since they move with the share of exact exchange. The large cell moved about 95% of r²SCAN's levels and bindings by 0.09 eV or less, though it tends to move a layered host's further. Searching 61 defects again, with three times the random moves, found a lower state in HSE06 for 5 of them, by 0.2 to 0.5 eV, and at 7 of 183 stable charges.", "definitions": "The two parts are nearest neighbours of their kinds of site, and an interstitial lies beside its partner or on an atom beside it. A binding energy is the separate parts' energy less the pair's, so it's positive where they attract. At a fixed charge the parts share it in the cheapest way that their counted states allow, which may leave a hole (h⁺) or an electron (e⁻) to the crystal. At a given Fermi level each has its own stable charge, and electrons come and go at that level. A neutral defect is the lowest of its neutral state and its charged ones with their carriers given to the crystal, at the band's edge or self-trapped. Each charge has the lowest sites, shape and spin that were found for it, so a level may join states on unlike sites. Levels are thermodynamic. Stable charges, structures and unlabelled values are HSE06's. A level at or just beyond an edge is of a localised state, and may lie inside the real gap, above all where HSE06's is too narrow. Another functional's values are for the same charges, from its own valence band, and may lie outside its own gap. They're left out where no such state was obtained in it, or its lowest isn't counted. A state isn't counted if a carrier has over 30% of its weight spread on the far half of the atoms, so shallow, hydrogen-like levels are missing, and such a donor or acceptor shows as charged across the gap. Nor is one in which the host breaks down at an extreme charge, by joining its anions with more holes than the parts bring or by further atoms leaving their sites, though most that have a milder charge's shape do count, as do most pairs with v_O at +2. Such states weren't searched in full. A state's energy is its cell's less the perfect cell's, with its electrons exchanged at the valence band's top and no reservoir for its atoms. Its nearest atoms are in Å from its middle. An atom's moment is the spin in its share of the cell, which can be a neighbour's dangling bond's. A small v is a vacancy.", "notes_with_values_in_HSE06_unless_they_name_another_method": [], "band_gap_eV": {"HSE06": 2.84, "PBE0": 3.55, "r2SCAN": 1.77}, "binding_energies": {"at_fixed_charge": [{"reaction": "Sb_Sn(+1) + v_O(+2) → Sb_Sn–v_O(+3)", "binding_eV": {"HSE06": -1.02, "PBE0": -1.02, "r2SCAN": -1.0, "r2SCAN_in_the_large_cell": -1.01}}, {"reaction": "Sb_Sn(+1) + v_O(0) → Sb_Sn–v_O(+1)", "binding_eV": {"HSE06": 0.64, "PBE0": 0.65, "r2SCAN": 0.55, "r2SCAN_in_the_large_cell": 0.52}}], "by_fermi_level_in_HSE06": [{"fermi_level": "the valence band's top", "reaction": "Sb_Sn(+1) + v_O(+2) → Sb_Sn–v_O(+3)", "binding_eV": {"HSE06": -1.02}}, {"fermi_level": "mid-gap", "reaction": "Sb_Sn(+1) + v_O(+2) → Sb_Sn–v_O(+3)", "binding_eV": {"HSE06": -1.02}}, {"fermi_level": "the conduction band's bottom", "reaction": "Sb_Sn(+1) + v_O(0) → Sb_Sn–v_O(+1)", "binding_eV": {"HSE06": 0.64}}], "between_neutral_defects_in_HSE06": {"binding_eV": {"HSE06": 0.64}, "with_their_carriers_in_the_crystal": ["Sb_Sn–v_O(+1)", "Sb_Sn(+1)"]}, "further_apart_in_r2SCAN": {"charge": 3, "about": "Some pairings beyond nearest neighbours, on the nearest pair's kinds of site, each relaxed once at its spin, with no search. A negative energy means that it's bound more strongly.", "pairings": [{"sites_apart_Å": 3.61, "energy_above_the_nearest_pair_eV": {"r2SCAN": -0.42}}, {"sites_apart_Å": 3.81, "energy_above_the_nearest_pair_eV": {"r2SCAN": -0.29}}, {"sites_apart_Å": 4.26, "energy_above_the_nearest_pair_eV": {"r2SCAN": -0.51}}, {"sites_apart_Å": 4.26, "energy_above_the_nearest_pair_eV": {"r2SCAN": -0.48}}, {"sites_apart_Å": 4.67, "energy_above_the_nearest_pair_eV": {"r2SCAN": -0.29}}, {"sites_apart_Å": 4.83, "energy_above_the_nearest_pair_eV": {"r2SCAN": -0.49}}, {"sites_apart_Å": 4.83, "energy_above_the_nearest_pair_eV": {"r2SCAN": -0.46}}]}}, "stable_charges_in_HSE06": [3, 1], "charge_transition_levels": [{"transition": "(+3/+1)", "above_valence_band_eV": {"HSE06": 1.61, "PBE0": 2.0, "r2SCAN": 0.69, "r2SCAN_in_the_large_cell": 0.68}, "below_conduction_band_in_HSE06_eV": 1.23}], "levels_of_metastable_charges_between": [{"transition": "(+3/+2)", "above_valence_band_eV": {"HSE06": 1.66, "r2SCAN": 0.69}, "below_conduction_band_in_HSE06_eV": 1.18}, {"transition": "(+2/+1)", "above_valence_band_eV": {"HSE06": 1.55, "r2SCAN": 0.68}, "below_conduction_band_in_HSE06_eV": 1.29}], "parts_alone": {"Sb_Sn": {"stable_charges_in_HSE06": [1], "charge_transition_levels": []}, "v_O": {"stable_charges_in_HSE06": [2, 1, 0], "charge_transition_levels": [{"transition": "(+2/+1)", "above_valence_band_eV": {"HSE06": 2.41, "PBE0": 2.81, "r2SCAN": 1.4, "r2SCAN_in_the_large_cell": 1.39}, "below_conduction_band_in_HSE06_eV": 0.43}, {"transition": "(+1/0)", "above_valence_band_eV": {"HSE06": 2.47, "PBE0": 2.86, "r2SCAN": 1.52, "r2SCAN_in_the_large_cell": 1.51}, "below_conduction_band_in_HSE06_eV": 0.37}]}}, "states": [{"method": "HSE06", "charge": 3, "stable_for_fermi_levels_eV": [0.0, 1.61], "net_spin_μB": 0, "structure": "One Sb lies 0.30 Å from a 6-fold site of Sn, with 5 O at 1.87 to 1.96 Å. A 3-fold site of O is empty, 2.36 Å from the Sb.", "energy_eV": {"HSE06": 103.138}, "of_which_Kumagai_Oba_correction_eV": 1.212, "nearest_atoms": ["Sb -0.83 0.83 0.00", "O -2.15 2.17 0.00", "O 0.30 1.47 -1.47", "O -1.45 -0.32 1.47", "O 0.30 1.47 1.47", "O -1.45 -0.31 -1.47", "Sn 1.91 -1.90 -1.75", "Sn 1.91 -1.90 1.75", "O 2.61 -2.60 0.00", "O 3.13 -0.29 -1.57", "O 3.13 -0.29 1.57", "O 0.32 -3.15 1.57", "O 0.32 -3.15 -1.57"], "next_state_found": {"method": "HSE06", "higher_by_eV": {"HSE06": 0.12}, "net_spin_μB": 0, "structure": "One Sb lies on a 6-fold site of Sn, with 5 O at 1.89 to 1.97 Å. A 3-fold site of O is empty, 2.33 Å from the Sb."}}, {"method": "HSE06", "charge": 2, "stable_for_fermi_levels_eV": null, "net_spin_μB": 1, "structure": "One Sb lies on a 6-fold site of Sn, with 5 O at 1.96 to 2.05 Å. A 3-fold site of O is empty, 2.11 Å from the Sb. Its largest moments, in μB, are 0.35 on Sb, 0.12 on O and 0.10 on O.", "energy_eV": {"HSE06": 104.803}, "of_which_Kumagai_Oba_correction_eV": 0.537}, {"method": "HSE06", "charge": 1, "stable_for_fermi_levels_eV": [1.61, 2.84], "net_spin_μB": 0, "structure": "One Sb lies on a 6-fold site of Sn, with 5 O at 2.05 to 2.16 Å. A 3-fold site of O is empty, 1.90 Å from the Sb.", "energy_eV": {"HSE06": 106.355}, "of_which_Kumagai_Oba_correction_eV": 0.116, "nearest_atoms": ["Sb -0.40 0.40 -0.76", "O -1.37 1.37 -2.29", "O 0.43 -0.42 -2.47", "O -2.00 -0.95 -0.85", "O 0.94 2.01 -0.85", "O -1.47 1.46 0.78", "Sn 1.99 -1.98 0.74", "Sn -0.65 0.65 2.45", "O 0.89 -2.71 2.30", "O 2.71 -0.89 2.30", "O -1.93 -0.93 2.33", "O 2.74 -0.91 -0.81", "O 0.93 1.94 2.33", "O 0.92 -2.74 -0.82"], "next_state_found": {"method": "HSE06", "higher_by_eV": {"HSE06": 0.27}, "net_spin_μB": 0, "structure": "One Sb lies on a 6-fold site of Sn, with 5 O at 2.07 to 2.10 Å. A 3-fold site of O is empty, 1.91 Å from the Sb."}}], "search": {"charges_tried": [-1, 0, 1, 2, 3], "r2SCAN_relaxations_in_the_small_cell": 238, "r2SCAN_relaxations_in_the_main_cell": 22, "HSE06_relaxations": 6}, "host_crystal": {"lattice": "relaxed in r²SCAN", "primitive_cell_Å": ["0.0000 0.0000 3.2003", "4.7600 0.0000 0.0000", "0.0000 4.7600 0.0000"], "atoms_Å": ["Sn 0.0000 0.0000 0.0000", "Sn 2.3800 2.3800 1.6002", "O 1.4560 1.4560 0.0000", "O 3.3040 3.3040 0.0000", "O 0.9240 3.8361 1.6002", "O 3.8361 0.9240 1.6002"], "static_permittivity_in_r2SCAN_xx_yy_zz": [11.9, 11.9, 9.6], "supercells": {"small": {"atoms": 72, "nearest_image_Å": 9.6}, "main": {"atoms": 120, "nearest_image_Å": 12.4, "matrix": [[-2, 2, -1], [2, -1, -2], [-2, -2, 1]], "k_point": [0.188, -0.23, 0.25]}, "large": {"atoms": 288, "nearest_image_Å": 16.5}}}, "run_times": ["search of many r²SCAN relaxations, four at a time, in the small cell, 10 runs (71 to 72 atoms): 563 to 1,164 s each on 16 vCPUs (AMD EPYC).", "r²SCAN relaxation, in the main cell, 30 runs: 39 to 236 s each on 8 vCPUs (AMD EPYC, Intel Xeon).", "HSE06 band edges, in the primitive cell (6 atoms): 9 s on 32 vCPUs (AMD EPYC).", "r²SCAN band edges, in the primitive cell, 2 runs (6 atoms): 8 s each on 32 vCPUs (AMD EPYC).", "HSE06 relaxation, in the main cell, 7 runs: 5 to 9 s each on one H100.", "r²SCAN relaxation, in the large cell, 3 runs: 4 to 6 s each on one H100.", "PBE0 relaxation, in the main cell, 3 runs: 5 to 6 s each on one H100.", "PBE0 band edges, in the primitive cell (6 atoms): 8 s on 32 vCPUs (AMD EPYC)."]}